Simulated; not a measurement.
{"material": "amorphous SiO₂/largely crystalline HfO₂ with an oxide layer of 75% Ti and 25% W", "family": "dipole layers between amorphous silica and largely crystalline hafnia", "design": {"dopant": "W", "codopant": "Ti", "share": 75}, "added_cations_1e14_per_cm2": {"Ti": 5.44, "W": 1.81}, "method": "Learned potentials made this structure. NEP89 quenched the two films, and PET-MAD relaxed them, and then, with every mass set to 25 u, melted the middle of the stack at 5000 K, held it at 3200 K for 4.5 ps, cooled it to 1400 K in 9 ps and then to 100 K, and relaxed it. r²SCAN at 500 eV (PAW, Γ point, dipole correction) then relaxed it for up to 12 steps, towards 0.12 eV/Å. Atoms tagged 0 stayed where the potentials put them, and those tagged 2 moved as one body. The undoped stacks' and crystalline oxides' values were calculated beforehand in the DFT code, with the same PAW files. A threshold shift is the vacuum step of a blank, which is the same stack with a layer of HfO₂, less this stack's.", "check_against_measurements": "This method missed its check: for six elements, differences between mean shifts were 0.32 V off, where 0.25 was allowed and predicting no change gives 0.44. That supports a large change's direction, and not its size. The other quantities are unchecked. Measured with Ti alone, in other stacks: about +0.25 V for 1 nm of its oxide (Maeng et al., Applied Physics Letters 96, 082905, 2010). No measured shift was compared for W.", "limits": "There is no silicon channel, gate metal or fixed charge, and the layer was put at the interface by hand. The potentials have no explicit long-range electrostatics. PET-MAD's energies favour large dipoles more than r²SCAN's do, so it probably exaggerates differences between layers. The slab's free faces can set its gap. The melt's height is fixed by an assumed volume for each oxide, which the added thickness mostly repeats.", "note": "This is one small glass. Its step scatters from glass to glass by 0.6 to 1.2 V, depending on the layer, so only the mean of many is a prediction. A state's shares are as the DFT code divides it among the atoms, and another division would give other shares.", "zero_of_the_shifts": "The blank only adds HfO₂ to HfO₂, which should shift nothing, yet its vacuum step lies 0.26 ± 0.05 V from that of the stack with no layer, for an unknown cause. So the zero of these shifts is unsure by about that much, and those from the blank were mostly more negative than the measured ones. This layer's mean shift is negative from the blank and positive from the stack with no layer, so the calculation doesn't show which way it moves a threshold.", "threshold_shift_of_all_cells_V": {"mean": -0.244, "standard_error": 0.078, "cells": 125, "mean_from_the_stack_with_no_layer": 0.011}, "r2SCAN": {"vacuum_step_hafnia_less_silica_eV": 0.041, "slab_gap_eV": 1.854, "highest_filled_state_shares": {"O": 0.94, "Si": 0.0, "Hf": 0.06, "Ti": 0.0, "W": 0.0}, "lowest_empty_state_shares": {"O": 0.25, "Si": 0.01, "Hf": 0.01, "Ti": 0.6, "W": 0.13}, "threshold_shift_V": -1.722, "largest_force_left_eV_per_angstrom": 0.114, "dopants": {"Ti": {"effective_coordination_number": 4.29, "oxygen_bond_angstrom": 1.858, "share_of_its_oxygens_on_Si": 0.33, "share_of_its_oxygens_on_Hf": 0.54}, "W": {"effective_coordination_number": 4.74, "oxygen_bond_angstrom": 1.846, "share_of_its_oxygens_on_Si": 0.1, "share_of_its_oxygens_on_Hf": 0.7}}, "Si_O_Si_bridges": 43, "oxygens_on_one_Si": 10, "O_O_bonds": 0}, "structure_from_the_learned_potentials": {"cell_angstrom": [10.5, 10.5, 30.0], "elements": "O O Si O O Si O Si Si O O O Si O O O O O O O O O O Si O O O O O Si Si O Si Si O O O O Si O O O O Si Si O Si Si Si O O Si Si O Si O O O Si O O O Si O Si O O Si O O O Si O O Hf O O O Hf O Hf O O O O O O Hf O O Hf O O O O O Hf O Hf O Hf O Hf O Hf Hf O Hf Hf Hf O Hf O O Hf O O Hf O Hf O Hf O O O O O O O O Hf Hf O Hf O O O O Hf O Hf O O O O O Ti Ti O O O Ti Ti O Ti O O W O O O W O O O Ti O O O O", "tags": "10111001000001111011110001100110010111100010001010000010110100100001101012122121121112211211112112221122221222212121212211221221111211122221121211111111111111111111111111", "positions_angstrom": [[3.624, 7.537, 11.445], [4.267, 9.809, 9.101], [9.839, 9.911, 11.849], [8.308, 4.148, 14.166], [0.518, 9.65, 10.722], [1.011, 0.326, 7.054], [6.202, 9.382, 7.181], [4.447, 0.036, 10.538], [4.406, 6.244, 7.523], [1.91, 1.123, 5.953], [3.037, 5.492, 7.914], [6.726, 3.792, 5.493], [10.164, 8.204, 6.941], [1.144, 6.807, 10.45], [3.372, 5.704, 19.257], [10.131, 9.545, 13.403], [7.606, 2.447, 11.768], [7.624, 4.59, 7.911], [2.883, 0.161, 10.893], [5.217, 9.628, 11.603], [2.67, 3.926, 14.569], [1.052, 1.614, 10.01], [8.337, 10.475, 8.172], [10.288, 6.881, 9.483], [7.386, 8.302, 9.22], [1.857, 4.028, 9.657], [8.428, 9.23, 11.446], [5.408, 3.419, 7.775], [9.9, 5.67, 8.477], [2.144, 6.896, 11.763], [5.048, 8.08, 12.105], [10.489, 1.35, 7.76], [3.357, 1.663, 6.479], [1.172, 3.042, 10.725], [8.288, 2.269, 6.84], [10.12, 3.48, 11.071], [1.933, 2.961, 12.147], [0.366, 4.516, 13.677], [7.785, 7.922, 10.733], [9.252, 4.658, 5.989], [2.946, 2.609, 7.76], [0.332, 9.541, 6.328], [6.379, 7.93, 16.356], [2.288, 4.052, 8.089], [7.985, 3.82, 6.521], [8.599, 2.178, 9.475], [5.994, 2.715, 11.328], [4.647, 9.438, 7.56], [1.592, 0.098, 9.917], [0.233, 6.815, 6.306], [1.908, 10.267, 8.278], [6.268, 4.406, 8.764], [8.918, 1.454, 8.078], [4.84, 5.424, 6.157], [1.89, 4.206, 13.202], [10.433, 8.205, 8.556], [1.434, 7.628, 13.066], [6.198, 3.911, 10.277], [7.622, 9.087, 7.835], [9.035, 6.89, 10.554], [4.16, 0.255, 6.707], [5.475, 5.844, 8.731], [9.055, 2.272, 11.004], [4.175, 7.852, 7.313], [10.364, 5.351, 6.945], [8.543, 8.26, 6.782], [1.026, 4.237, 7.088], [7.108, 9.372, 16.619], [6.355, 2.684, 15.33], [4.233, 2.712, 5.563], [5.217, 1.492, 10.612], [5.255, 3.833, 6.178], [3.722, 1.897, 15.361], [6.733, 0.74, 24.446], [7.676, 2.853, 20.575], [6.736, 4.239, 24.456], [1.482, 0.737, 24.447], [7.023, 2.642, 18.721], [2.777, 9.48, 24.078], [3.638, 9.233, 15.973], [7.143, 6.262, 20.456], [9.503, 2.487, 22.687], [2.472, 0.709, 17.181], [0.232, 7.772, 20.935], [8.406, 1.258, 14.118], [9.174, 7.739, 24.499], [6.781, 5.986, 22.495], [4.565, 3.873, 15.428], [5.908, 4.21, 20.734], [6.778, 9.489, 22.489], [4.78, 4.364, 18.986], [8.095, 0.774, 20.227], [0.228, 0.472, 20.792], [8.041, 7.962, 20.276], [6.782, 2.496, 22.493], [5.466, 7.706, 20.835], [9.958, 4.208, 18.492], [1.53, 5.983, 22.495], [2.78, 2.483, 24.08], [6.734, 7.74, 24.448], [6.921, 9.549, 20.114], [8.618, 4.24, 16.889], [8.029, 9.486, 24.073], [4.25, 9.482, 22.687], [0.116, 0.737, 22.973], [8.03, 2.485, 24.077], [5.582, 0.814, 20.804], [8.03, 5.986, 24.08], [2.778, 5.981, 24.082], [0.115, 7.736, 22.974], [3.923, 7.733, 24.505], [1.846, 9.254, 17.105], [3.928, 4.232, 24.507], [5.705, 4.14, 17.156], [5.364, 7.734, 22.977], [5.043, 9.504, 19.046], [4.252, 5.984, 22.694], [9.84, 0.962, 19.124], [1.481, 7.733, 24.45], [0.118, 4.237, 22.977], [3.844, 2.663, 19.707], [1.224, 9.228, 20.34], [9.174, 0.734, 24.498], [9.501, 9.487, 22.681], [4.915, 1.279, 17.821], [3.922, 0.728, 24.5], [1.532, 2.493, 22.493], [9.645, 1.01, 11.768], [0.693, 5.642, 18.792], [9.713, 6.72, 14.784], [2.102, 5.87, 17.446], [5.369, 4.236, 22.981], [7.525, 9.644, 18.15], [1.834, 2.531, 16.402], [0.412, 1.745, 15.192], [4.254, 2.486, 22.693], [1.528, 9.484, 22.491], [9.177, 4.234, 24.501], [5.363, 0.734, 22.975], [5.931, 6.138, 18.86], [4.41, 7.535, 19.033], [1.485, 4.236, 24.455], [3.186, 4.058, 17.116], [9.502, 5.986, 22.691], [2.856, 0.132, 20.11], [8.47, 9.465, 15.706], [0.416, 8.062, 14.508], [4.863, 7.466, 15.475], [8.395, 4.805, 19.87], [2.477, 5.416, 12.319], [0.459, 9.713, 15.657], [9.817, 4.933, 15.058], [7.32, 2.778, 13.767], [6.088, 10.464, 15.957], [4.34, 0.44, 16.239], [4.957, 8.065, 13.706], [5.594, 3.101, 12.851], [9.503, 0.526, 15.354], [4.929, 5.719, 14.927], [0.372, 9.824, 18.479], [0.519, 2.444, 17.997], [4.297, 0.922, 19.513], [6.452, 7.397, 11.525], [0.653, 4.561, 16.407], [3.908, 6.925, 17.068], [7.218, 3.084, 17.014], [8.825, 1.325, 16.823], [2.437, 8.25, 18.834], [9.638, 2.812, 19.983], [1.414, 7.422, 16.139]]}, "structure_after_r2SCAN": {"cell_angstrom": [10.5, 10.5, 30.0], "elements": "O O Si O O Si O Si Si O O O Si O O O O O O O O O O Si O O O O O Si Si O Si Si O O O O Si O O O O Si Si O Si Si Si O O Si Si O Si O O O Si O O O Si O Si O O Si O O O Si O O Hf O O O Hf O Hf O O O O O O Hf O O Hf O O O O O Hf O Hf O Hf O Hf O Hf Hf O Hf Hf Hf O Hf O O Hf O O Hf O Hf O Hf O O O O O O O O Hf Hf O Hf O O O O Hf O Hf O O O O O Ti Ti O O O Ti Ti O Ti O O W O O O W O O O Ti O O O O", "tags": "10111001000001111011110001100110010111100010001010000010110100100001101012122121121112211211112112221122221222212121212211221221111211122221121211111111111111111111111111", "positions_angstrom": [[3.647, 7.526, 11.294], [4.267, 9.809, 9.101], [9.885, 9.887, 11.828], [8.483, 3.972, 14.128], [0.547, 9.614, 10.691], [1.011, 0.326, 7.054], [6.202, 9.382, 7.181], [4.461, 0.039, 10.539], [4.406, 6.244, 7.523], [1.91, 1.123, 5.953], [3.037, 5.492, 7.914], [6.726, 3.792, 5.493], [10.164, 8.204, 6.941], [1.162, 6.768, 10.398], [3.735, 5.546, 19.054], [10.267, 9.546, 13.354], [7.634, 2.426, 11.728], [7.624, 4.59, 7.911], [2.899, 0.165, 10.895], [5.248, 9.6, 11.559], [2.864, 3.842, 14.418], [1.068, 1.594, 9.972], [8.337, 10.475, 8.172], [10.288, 6.881, 9.483], [7.386, 8.302, 9.22], [1.858, 4.026, 9.644], [8.464, 9.2, 11.455], [5.408, 3.419, 7.775], [9.9, 5.67, 8.477], [2.202, 6.844, 11.676], [5.054, 8.036, 12.002], [10.489, 1.35, 7.76], [3.357, 1.663, 6.479], [1.196, 3.012, 10.696], [8.288, 2.269, 6.84], [10.155, 3.46, 11.066], [2.022, 2.906, 12.07], [0.519, 4.488, 13.591], [7.805, 7.912, 10.725], [9.252, 4.658, 5.989], [2.946, 2.609, 7.76], [0.332, 9.541, 6.328], [6.693, 7.696, 16.05], [2.288, 4.052, 8.089], [7.985, 3.82, 6.521], [8.599, 2.178, 9.475], [6.012, 2.72, 11.357], [4.647, 9.438, 7.56], [1.612, 0.082, 9.914], [0.233, 6.815, 6.306], [1.908, 10.267, 8.278], [6.268, 4.406, 8.764], [8.918, 1.454, 8.078], [4.84, 5.424, 6.157], [2.024, 4.167, 13.103], [10.433, 8.205, 8.556], [1.494, 7.544, 12.98], [6.195, 3.908, 10.284], [7.622, 9.087, 7.835], [9.045, 6.875, 10.548], [4.16, 0.255, 6.707], [5.475, 5.844, 8.731], [9.092, 2.258, 10.983], [4.175, 7.852, 7.313], [10.364, 5.351, 6.945], [8.543, 8.26, 6.782], [1.026, 4.237, 7.088], [7.389, 9.148, 16.361], [6.55, 2.415, 15.252], [4.233, 2.712, 5.563], [5.233, 1.494, 10.639], [5.255, 3.833, 6.178], [3.959, 1.748, 15.098], [7.125, 0.595, 24.233], [7.985, 2.673, 20.351], [7.128, 4.094, 24.243], [1.874, 0.592, 24.234], [7.166, 2.564, 18.531], [3.169, 9.335, 23.865], [3.96, 9.066, 15.869], [7.502, 6.111, 20.249], [9.895, 2.342, 22.474], [2.742, 0.563, 16.914], [0.594, 7.62, 20.718], [8.587, 1.126, 14.036], [9.566, 7.594, 24.286], [7.173, 5.841, 22.282], [4.809, 3.709, 15.137], [6.257, 4.091, 20.539], [7.17, 9.344, 22.276], [5.15, 4.222, 18.777], [8.42, 0.624, 19.908], [0.577, 0.329, 20.593], [8.395, 7.809, 20.059], [7.174, 2.351, 22.28], [5.832, 7.562, 20.61], [10.296, 4.064, 18.324], [1.922, 5.838, 22.282], [3.172, 2.338, 23.867], [7.126, 7.596, 24.235], [7.258, 9.378, 19.891], [8.913, 4.099, 16.74], [8.421, 9.341, 23.86], [4.642, 9.337, 22.474], [0.508, 0.592, 22.76], [8.422, 2.34, 23.864], [5.946, 0.676, 20.581], [8.422, 5.841, 23.867], [3.17, 5.836, 23.869], [0.507, 7.591, 22.761], [4.315, 7.588, 24.292], [2.172, 9.102, 16.944], [4.32, 4.087, 24.294], [5.977, 4.101, 16.871], [5.756, 7.589, 22.764], [5.335, 9.364, 18.868], [4.644, 5.839, 22.481], [10.223, 0.822, 18.915], [1.873, 7.588, 24.237], [0.511, 4.092, 22.764], [4.238, 2.519, 19.484], [1.58, 9.078, 20.154], [9.566, 0.589, 24.285], [9.893, 9.342, 22.468], [5.194, 1.09, 17.56], [4.314, 0.583, 24.287], [1.924, 2.348, 22.28], [9.676, 0.98, 11.699], [1.074, 5.439, 18.685], [9.838, 6.603, 14.815], [2.415, 5.694, 17.288], [5.761, 4.091, 22.768], [7.742, 9.367, 17.907], [2.122, 2.366, 16.184], [0.652, 1.61, 14.987], [4.646, 2.341, 22.48], [1.92, 9.339, 22.278], [9.57, 4.09, 24.288], [5.756, 0.589, 22.762], [6.282, 6.0, 18.64], [4.758, 7.379, 18.84], [1.877, 4.091, 24.242], [3.464, 3.889, 16.897], [9.894, 5.841, 22.478], [3.164, 0.046, 19.85], [8.785, 9.253, 15.505], [0.555, 7.927, 14.493], [5.107, 7.266, 15.29], [8.718, 4.648, 19.635], [2.608, 5.368, 12.197], [0.767, 9.582, 15.516], [9.992, 4.824, 15.028], [7.52, 2.608, 13.723], [6.377, 10.24, 15.685], [4.641, 0.285, 15.977], [4.919, 7.98, 13.582], [5.66, 3.065, 12.901], [9.788, 0.361, 15.186], [5.193, 5.558, 14.655], [0.715, 9.652, 18.3], [0.849, 2.301, 17.795], [4.643, 0.77, 19.292], [6.47, 7.358, 11.472], [0.893, 4.47, 16.276], [4.199, 6.735, 16.861], [7.434, 3.02, 16.842], [9.171, 1.081, 16.714], [2.787, 8.079, 18.649], [9.939, 2.656, 19.774], [1.665, 7.281, 15.971]]}, "run_times": ["melt and quench of 2 cells with the learned potential PET-MAD, 64 runs (170 atoms): 3,708 to 6,446 s each on 4 vCPUs (AMD EPYC).", "r²SCAN relaxation, 128 runs (170 atoms): 111 to 1,023 s each on 16 vCPUs (AMD EPYC, Intel Xeon).", "HSE06 single point, 4 runs (170 atoms): 633 to 946 s each on 16 vCPUs (AMD EPYC, Intel Xeon)."]}